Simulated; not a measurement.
{"formula": "Rh2IrCu", "space_group": "P4/mmm", "property": "plasma frequency and Fermi velocity", "method": {"name": "r²SCAN", "program": "The DFT code and BoltzTraP2 26.3.1", "known_error": "In our tests on 28 metals, its plasma frequencies missed the measured ones by 13% in the median and were mostly too high, most of all in the magnets Fe and FeSn, at 1.7 and 2.6 times the measured."}, "notes": ["BoltzTraP2 interpolated the bands from 845 irreducible k-points. The sums over the Fermi surface are at 300 K, without spin–orbit coupling. The plasma frequency is Drude's, unscreened. All electrons are taken to have one mean free path λ, which isn't calculated. Correlations that make electrons heavier are left out."], "values": {"plasma_frequency_eV": 6.42, "rms_fermi_velocity_1e5_m_per_s": 5.26, "resistivity_times_mean_free_path_1e-16_ohm_m2": 6.88, "lowest_plasma_frequency_eV": 5.55, "highest_plasma_frequency_eV": 6.81, "resistivity_times_mean_free_path_along_best_axis_1e-16_ohm_m2": 6.06, "resistivity_times_mean_free_path_along_worst_axis_1e-16_ohm_m2": 9.41}, "structure": {"cell": {"a": 2.708, "c": 7.286}, "sites": [["Rh", "2g", 0, 0, 0.2544], ["Ir", "1c", 0.5, 0.5, 0], ["Cu", "1d", 0.5, 0.5, 0.5]], "relaxed_in": "r²SCAN", "starting_structure": "a calculated one from the Alexandria database"}, "ground_state": {"method": "r²SCAN", "program": "dft", "energy_above_hull_meV_per_atom": 24, "magnetic_order": "none"}, "notes_on_the_results": {"notes": ["The plasma frequency is 6.81 eV in the ab plane and 5.55 along c, with a root mean square of 6.42. On their own k-mesh, these sums have 0.76 states per eV and atom at the Fermi level.", "The resistivity times λ is 6.06 × 10⁻¹⁶ Ω m² in the ab plane and 9.41 along c, with a harmonic mean of 6.88."]}, "run_times": {"this_property": ["r²SCAN single point with band energies, 5 runs (4 atoms, 800 k-points): from 9 s (bands at 140 k-points) to 17 s (bands at 845 k-points) on 4 vCPUs (AMD EPYC), summing to 68 s.", "BoltzTraP2, band interpolation and Boltzmann transport, 3 runs (4 atoms, 9 bands): from 11 s (140 irreducible k-points) to 19 s (845 irreducible k-points) on 4 vCPUs (Intel Xeon), summing to 44 s.", "Together these used 7.5 vCPU-minutes."]}}